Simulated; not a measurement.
{"material": "amorphous Ti₀.₇Hf₀.₃O₂ on InSb", "family": "amorphous insulators on silicon, germanium and other cubic channels", "design": {"channel": "InSb", "host": "Ti", "guest": "Hf", "share": 0.3, "nitrogen": 0}, "what": "one cell of amorphous Ti₀.₇Hf₀.₃O₂", "formula": "Hf10Ti24O68", "method": "Quenched from the melt with the learned potential PET-MAD, which also gave the vibrations, and relaxed with its cell in r²SCAN (our DFT code). The gap with vibrations is from one snapshot, so its difference from the gap at rest is noisy. A gap is at Γ. It passes over one filled level for every 20 anions, and up to as many empty ones that are spread over fewer than ten atoms. The number of empty levels that are passed over is 3 in r²SCAN, 2 in HSE06, and in dielectric-dependent PBE0 2 at rest and 3 in the snapshot. So those four gaps may not all end on the same level. With 2 empty levels passed over in each, and the same filled ones, the gaps would be 3.44, 4.65, 5.24 and 5.13 eV. Our DFT code is version 0.2.0, and VASP is version 6.6.1, in our patched build r10. PET-MAD gives forces in two ways, as the gradient of its energy and by a quicker direct prediction, which needn't agree with it. This cell was quenched with the gradient, and the glasses in the method's own check against measurements with the direct forces. The optical permittivity is from r²SCAN in VASP.", "check_against_measurements": {"summary": "This method failed its check, against internal photoemission from one group on 12 channels and photoemission from seven groups on silicon. Between channels, a change in the insulator's conduction edge over the channel's valence edge was 0.68 eV off (root mean square), where 0.5 was allowed and predicting no change gives 0.70. A change of insulator was 0.69 eV off for electrons, against 0.64, and 0.87 for holes, against 0.92. Without silica, both were about twice as far off as predicting no change. Against internal photoemission, the conduction edges of insulators other than silica lay 0.5 eV too low on silicon, on average, and 0.5 eV too high on germanium. Barriers for holes were 0.7 eV too high on average, and Al₂O₃'s and HfO₂'s on silicon 0.9 to 2.3 eV too high. Nine of the alloy channels weren't compared, SiGe among them. The channel's gap, which the barrier for electrons subtracts, is unchecked, as are the density, the permittivity and the bonds.", "properties": {}}, "caveats": ["By our own rule, a cell is partly crystallised if its cations' strongest Bragg peak is over half a perfect crystal's. Glassy ones have 0.15 to 0.4 of it, and some lie between.", "The hybrid's gaps of these glasses can miss those of real films by about 2 eV either way. Silica's is 9.9 eV against a measured 8.9 (Afanas'ev and Stesmans, 2000)."], "quench_ps": 13.8, "partly_crystallised": false, "density_g_cm3": 4.709, "optical_permittivity_zz": 4.317, "gap_ev": {"r2scan": 3.543, "hse06": 4.654, "dielectric_dependent_pbe0": 5.244, "dielectric_dependent_pbe0_with_vibrations": 5.174}, "cations": {"Hf": {"anions_around": 6.1, "median_bond_angstrom": 2.093}, "Ti": {"anions_around": 5.333, "median_bond_angstrom": 1.898}}, "largest_force_left_ev_angstrom": 0.039, "structure_from_learned_potential": {"lattice_angstrom": [[11.231, 0.0, 0.0], [0.0, 11.231, 0.0], [0.0, 0.0, 11.231]], "sites_fractional": [["O", 0.6085, 0.8062, 0.0307], ["Hf", 0.1324, 0.6083, 0.3851], ["Ti", 0.55, 0.8763, 0.6646], ["O", 0.153, 0.5462, 0.8304], ["Hf", 0.8985, 0.8927, 0.3844], ["O", 0.0468, 0.6718, 0.218], ["O", 0.537, 0.663, 0.3695], ["Hf", 0.7893, 0.1578, 0.9608], ["O", 0.8804, 0.6217, 0.6537], ["O", 0.0914, 0.1054, 0.7484], ["Ti", 0.0621, 0.1008, 0.9121], ["O", 0.4984, 0.8919, 0.8145], ["O", 0.7204, 0.2871, 0.8486], ["O", 0.4591, 0.0303, 0.0304], ["O", 0.8612, 0.2065, 0.3767], ["Ti", 0.572, 0.9522, 0.9518], ["O", 0.5262, 0.6049, 0.8736], ["O", 0.4125, 0.2723, 0.9337], ["Ti", 0.7631, 0.4475, 0.829], ["O", 0.1735, 0.767, 0.99], ["O", 0.226, 0.1051, 0.9573], ["Ti", 0.9306, 0.617, 0.1216], ["O", 0.2807, 0.7349, 0.4123], ["O", 0.2005, 0.8882, 0.2409], ["O", 0.9167, 0.4326, 0.8099], ["O", 0.0143, 0.5513, 0.0007], ["O", 0.2852, 0.2538, 0.6264], ["O", 0.3787, 0.6631, 0.6435], ["O", 0.7727, 0.2576, 0.1055], ["O", 0.0163, 0.2009, 0.5387], ["Ti", 0.9624, 0.4933, 0.5856], ["Ti", 0.5133, 0.5722, 0.7183], ["Ti", 0.353, 0.1547, 0.0295], ["O", 0.1818, 0.7372, 0.746], ["O", 0.9068, 0.8601, 0.5793], ["O", 0.9733, 0.2353, 0.9494], ["O", 0.5786, 0.563, 0.1479], ["Ti", 0.8563, 0.9167, 0.7648], ["O", 0.0508, 0.7844, 0.4199], ["Ti", 0.1761, 0.3372, 0.2132], ["O", 0.4906, 0.2764, 0.702], ["O", 0.7124, 0.8758, 0.6657], ["O", 0.1025, 0.6295, 0.577], ["O", 0.4057, 0.2922, 0.4187], ["O", 0.7457, 0.5459, 0.956], ["Ti", 0.0386, 0.1766, 0.3728], ["Hf", 0.0796, 0.8504, 0.1229], ["O", 0.8312, 0.3731, 0.5765], ["O", 0.0777, 0.3984, 0.6464], ["Ti", 0.1304, 0.2395, 0.6674], ["Hf", 0.6879, 0.6006, 0.2953], ["O", 0.0407, 0.0168, 0.3729], ["Ti", 0.3557, 0.3109, 0.7883], ["Ti", 0.6191, 0.6338, 0.0163], ["O", 0.6642, 0.2306, 0.5216], ["Ti", 0.229, 0.5909, 0.6844], ["O", 0.1945, 0.4805, 0.2738], ["O", 0.6833, 0.4041, 0.3412], ["Ti", 0.3687, 0.3858, 0.5408], ["Ti", 0.0669, 0.7979, 0.6192], ["O", 0.8962, 0.0405, 0.8666], ["O", 0.5168, 0.0979, 0.337], ["O", 0.1884, 0.3017, 0.8207], ["O", 0.266, 0.5012, 0.5066], ["Ti", 0.4324, 0.7114, 0.4812], ["Hf", 0.7655, 0.7219, 0.569], ["O", 0.7274, 0.5633, 0.4808], ["O", 0.4735, 0.8606, 0.5135], ["Hf", 0.6346, 0.1787, 0.7145], ["O", 0.0129, 0.2879, 0.2358], ["Ti", 0.3584, 0.1582, 0.3403], ["Hf", 0.8307, 0.3312, 0.2464], ["O", 0.9902, 0.5044, 0.4297], ["Hf", 0.0677, 0.4014, 0.9138], ["Ti", 0.8477, 0.2135, 0.5442], ["Ti", 0.6164, 0.0761, 0.457], ["O", 0.1657, 0.3597, 0.0569], ["O", 0.9473, 0.7577, 0.014], ["O", 0.657, 0.4788, 0.7051], ["O", 0.3198, 0.2118, 0.1833], ["Ti", 0.201, 0.8962, 0.4028], ["O", 0.7199, 0.0144, 0.0532], ["O", 0.7748, 0.8451, 0.879], ["Ti", 0.6651, 0.4193, 0.5077], ["O", 0.1682, 0.904, 0.574], ["O", 0.3619, 0.4655, 0.7308], ["O", 0.7503, 0.0, 0.4213], ["O", 0.5116, 0.4722, 0.54], ["Hf", 0.7947, 0.8524, 0.0608], ["O", 0.5902, 0.6999, 0.6318], ["O", 0.1889, 0.231, 0.3599], ["O", 0.2976, 0.0276, 0.4105], ["O", 0.6431, 0.0772, 0.8581], ["O", 0.7654, 0.6951, 0.1469], ["O", 0.0424, 0.9958, 0.0355], ["O", 0.9916, 0.8214, 0.7831], ["Ti", 0.0811, 0.6995, 0.8875], ["O", 0.9078, 0.8884, 0.2057], ["O", 0.8062, 0.119, 0.6648], ["O", 0.8517, 0.5047, 0.2158], ["O", 0.5591, 0.0432, 0.6135], ["O", 0.7841, 0.7507, 0.3893]]}, "structure_after_r2scan": {"lattice_angstrom": [[11.244, 0.199, -0.062], [0.199, 11.296, -0.0], [-0.062, -0.0, 11.17]], "sites_fractional": [["O", 0.6114, 0.8112, 0.0265], ["Hf", 0.134, 0.6044, 0.3891], ["Ti", 0.5481, 0.8853, 0.6599], ["O", 0.1441, 0.5412, 0.8261], ["Hf", 0.9007, 0.8908, 0.3838], ["O", 0.0468, 0.6662, 0.2191], ["O", 0.5426, 0.6741, 0.3714], ["Hf", 0.7865, 0.1594, 0.9604], ["O", 0.8782, 0.6231, 0.6584], ["O", 0.0925, 0.108, 0.751], ["Ti", 0.0602, 0.0966, 0.9134], ["O", 0.4998, 0.9011, 0.8104], ["O", 0.7188, 0.2902, 0.8462], ["O", 0.4572, 0.03, 0.0316], ["O", 0.8607, 0.2081, 0.3761], ["Ti", 0.5737, 0.9579, 0.949], ["O", 0.5297, 0.6115, 0.8736], ["O", 0.4169, 0.2642, 0.9298], ["Ti", 0.7607, 0.4493, 0.8305], ["O", 0.1736, 0.75, 0.9926], ["O", 0.2223, 0.1099, 0.9625], ["Ti", 0.9301, 0.6141, 0.1221], ["O", 0.2807, 0.7272, 0.4168], ["O", 0.1999, 0.8779, 0.2421], ["O", 0.9129, 0.429, 0.8106], ["O", 0.012, 0.5453, 0.0018], ["O", 0.2876, 0.2521, 0.6287], ["O", 0.3772, 0.6596, 0.6436], ["O", 0.7721, 0.2586, 0.1063], ["O", 0.0176, 0.1956, 0.538], ["Ti", 0.9595, 0.4954, 0.5848], ["Ti", 0.5129, 0.5767, 0.719], ["Ti", 0.3516, 0.156, 0.0307], ["O", 0.1817, 0.7333, 0.748], ["O", 0.906, 0.8582, 0.5783], ["O", 0.9731, 0.2335, 0.9521], ["O", 0.5813, 0.5718, 0.1489], ["Ti", 0.8547, 0.9198, 0.762], ["O", 0.0532, 0.782, 0.421], ["Ti", 0.1759, 0.3332, 0.2161], ["O", 0.4894, 0.2867, 0.6888], ["O", 0.7108, 0.8788, 0.6604], ["O", 0.0993, 0.6272, 0.5798], ["O", 0.4063, 0.2855, 0.4205], ["O", 0.7495, 0.5468, 0.9601], ["Ti", 0.0386, 0.1727, 0.3718], ["Hf", 0.081, 0.8403, 0.1225], ["O", 0.8327, 0.375, 0.5747], ["O", 0.0715, 0.3919, 0.6438], ["Ti", 0.1326, 0.238, 0.6669], ["Hf", 0.6916, 0.6068, 0.2956], ["O", 0.0397, 0.014, 0.3704], ["Ti", 0.3557, 0.3132, 0.7884], ["Ti", 0.6218, 0.6396, 0.0168], ["O", 0.665, 0.2394, 0.5193], ["Ti", 0.23, 0.5867, 0.6859], ["O", 0.1964, 0.4733, 0.2792], ["O", 0.6843, 0.4108, 0.3402], ["Ti", 0.3775, 0.3789, 0.5439], ["Ti", 0.0672, 0.7967, 0.6199], ["O", 0.8941, 0.0423, 0.866], ["O", 0.5161, 0.092, 0.3354], ["O", 0.1916, 0.3039, 0.8192], ["O", 0.2635, 0.493, 0.5188], ["Ti", 0.4354, 0.7115, 0.4855], ["Hf", 0.7644, 0.7244, 0.5688], ["O", 0.7301, 0.5669, 0.4812], ["O", 0.4566, 0.8623, 0.5208], ["Hf", 0.6338, 0.1853, 0.7119], ["O", 0.0122, 0.2887, 0.2374], ["Ti", 0.3574, 0.1511, 0.3425], ["Hf", 0.8304, 0.3337, 0.2461], ["O", 0.9895, 0.5084, 0.429], ["Hf", 0.0659, 0.3969, 0.9145], ["Ti", 0.8504, 0.2159, 0.5445], ["Ti", 0.6226, 0.087, 0.453], ["O", 0.1674, 0.355, 0.058], ["O", 0.9465, 0.7537, 0.0113], ["O", 0.6574, 0.481, 0.7015], ["O", 0.3214, 0.2106, 0.1867], ["Ti", 0.203, 0.89, 0.4037], ["O", 0.72, 0.0165, 0.0505], ["O", 0.7727, 0.8519, 0.8757], ["Ti", 0.6661, 0.4253, 0.5068], ["O", 0.1637, 0.9035, 0.5746], ["O", 0.3653, 0.4696, 0.7435], ["O", 0.7547, 0.0038, 0.4198], ["O", 0.5097, 0.4777, 0.5357], ["Hf", 0.7961, 0.853, 0.0591], ["O", 0.5876, 0.705, 0.6312], ["O", 0.1881, 0.2249, 0.3616], ["O", 0.2968, 0.0204, 0.4068], ["O", 0.6384, 0.0854, 0.8568], ["O", 0.7666, 0.6981, 0.1467], ["O", 0.0472, 0.9847, 0.0306], ["O", 0.9906, 0.8221, 0.7836], ["Ti", 0.0779, 0.6941, 0.8867], ["O", 0.9103, 0.8856, 0.2037], ["O", 0.8037, 0.1204, 0.6622], ["O", 0.8519, 0.5053, 0.2161], ["O", 0.5619, 0.0511, 0.6059], ["O", 0.7869, 0.7532, 0.3891]]}, "run_times": ["r²SCAN and HSE06 on the channel's crystal in our DFT code (8 atoms): 59 s on 16 vCPUs (AMD EPYC).", "melt and quench of the insulator on the channel with PET-MAD, 10 runs (280 atoms): 1,300 to 1,727 s each on 16 vCPUs (AMD EPYC, Intel Xeon).", "r²SCAN relaxation of the stack in our DFT code, 10 runs (280 atoms): 695 to 1,142 s each on 16 vCPUs (AMD EPYC, Intel Xeon).", "melt, quench and vibrations of the glass with PET-MAD, on its energy's gradient, 6 runs (102 atoms): 4,078 to 4,319 s each on 4 vCPUs (AMD EPYC).", "r²SCAN relaxation of the glass in our DFT code, 6 runs (102 atoms): 180 to 432 s each on 16 vCPUs (AMD EPYC).", "levels of the glass in our DFT code, once with HSE06 and twice with dielectric-dependent PBE0, 6 runs (102 atoms): 377 to 1,117 s each on 16 vCPUs (AMD EPYC, Intel Xeon)."]}